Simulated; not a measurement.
{"formula": "SnNb2O6", "space_group": "C2/c", "property": "point defect", "of": {"defect": "interstitial Nb"}, "method": {"name": "r²SCAN supercell at one k-point, searched from several starting structures in PBEsol, relaxed in VASP, given its energies by single points in our DFT code, corrected for its size, and set against HSE06's band edges", "program": "VASP 6.6.1 for the supercells' structures, with our DFT code for their energies, our DFT code for the band edges and the permittivity, and pydefect 0.10.1 for the correction", "known_error": "This sort of defect wasn't checked systematically, but donors' levels deeper than 0.1 eV were 0.4 eV from measured ones on average, and anion vacancies' 0.6 eV; formation energies were 0.5 eV off for Schottky and Frenkel pairs, nearly all in halides, and a like calculation of neutral oxygen vacancies was 0.8 eV off. All those tests but the oxygen vacancies' had VASP's energies for the supercells, and not our DFT code's. The cells weren't relaxed again in our DFT code, which would usually change the energies only slightly. A capture's relaxation and emission peak are more sensitive to that."}, "notes": ["Charges from +5 to −1 were calculated, in a supercell of 72 atoms whose images lie 10.4 Å apart. There, at one mean-value k-point, away from Γ, VASP relaxed 15 defect structures with PBEsol, and then, with r²SCAN, the best at each charge that the defect held. A relaxation stops, often at its first step in the second functional, once it is predicted to gain under 4 meV more in the first or 8 meV in the second, and that gain is counted. One that runs out of steps may have up to 50 meV left. The size correction (after Kumagai and Oba) uses a static permittivity of 20 to over 200 by axis.", "The remaining notes are on the crystal's structure and ground state.", "The gap in r²SCAN is typically 20 to 30% too narrow, by our tests."], "caution": "Some of these results are doubtful; see the notes after them.", "structure": {"cell": {"a": 17.168, "b": 4.892, "c": 5.586, "beta": 91.4}, "sites": [["Sn", "4e", 0, 0.2273, 0.25], ["Nb", "8f", 0.1699, 0.2407, 0.6749], ["O", "8f", 0.0729, 0.0804, 0.5931], ["O", "8f", 0.1435, 0.4605, 0.9267], ["O", "8f", 0.2192, 0.0607, 0.3508]], "relaxed_in": "r²SCAN", "starting_structure": "a measured one from the Crystallography Open Database"}, "values": {"host_band_gap_eV": 2.5, "stable_charges": null, "transition_levels": [{"charges": "+5/+3", "above_valence_band_eV": null, "below_conduction_band_eV": null}, {"charges": "+3/+2", "above_valence_band_eV": null, "below_conduction_band_eV": null}, {"charges": "+2/+1", "above_valence_band_eV": null, "below_conduction_band_eV": null}, {"charges": "+1/0", "above_valence_band_eV": null, "below_conduction_band_eV": null}], "formation_energy_with_fermi_level_at_valence_band_top_eV": {"+5": -5.03, "+4": -3.34, "+3": -1.81, "+2": null, "+1": 2.12, "0": null}, "formation_energy_with_fermi_level_in_mid_gap_eV": 1.23, "growth_for_these_energies": {"favours_the_defect": "most", "chemical_potentials_from_elements_at_0_K_eV": {"Nb": -2.46}, "in_equilibrium_with": ["elemental Sn", "solid Nb₂O₅ from the Materials Project"]}, "opposite_growth": {"chemical_potentials_from_elements_at_0_K_eV": {"Nb": -3.74}, "in_equilibrium_with": ["solid Nb₂O₅ from the Materials Project", "solid SnO₂ from the Materials Project"], "adds_to_formation_energy_eV": 1.28}, "unpaired_electrons": {"+5": 0, "+3": 0, "+2": null, "+1": 0, "0": null}, "capture_of_a_carrier": {"charge_before": 3, "captures": "hole", "zero_phonon_line_eV": 1.52, "relaxation_energy_eV": 0.86, "mean_phonon_energy_meV": 60, "huang_rhys_factor": 14.3, "classical_barrier_to_nonradiative_capture_eV": 0.13, "emission_peak_if_radiative_eV": 0.66, "emission_width_at_300_K_eV": 0.59}}, "ground_state": {"method": "r²SCAN", "program": "our DFT code", "energy_above_hull_meV_per_atom": 0, "magnetic_order": "none"}, "notes_on_the_results": {"notes": ["Aligned by the mean electrostatic potential, HSE06's valence-band top lies 0.28 eV below r²SCAN's, and its conduction-band bottom 0.34 eV above r²SCAN's, whose gap is 1.89 eV with the supercell's settings. These values leave out spin–orbit coupling, which hardly changes the ground state's gap. Unless it is said below, a deep level stays put while those edges move, so its depth changes by that edge's shift.", "The formation energies and levels are from single points in our DFT code with r²SCAN, at the same k-point, on the structures that VASP relaxed: the perfect cell's and the defect's at charges of +5, +4, +3, +2, +1, 0 and −1. The elements' energies are our DFT code's too, as the chemical potentials are. The structures, the spins, the orbitals that decide which states count and the relaxation that follows a capture are VASP's. So are r²SCAN's own gap and band edges above, and the energy by which the perfect crystal traps a carrier, which therefore compares only roughly with the energies here.", "A charge between +5 and +3 may be stable too. It isn't known whether the defect can turn negative.", "At a charge of +3, it has 4 O at 1.86 to 2.11 Å, and one Sn atom has moved 1.0 Å away from it. At a charge of +2, with one unpaired electron and 63% of the atoms' spin on two Nb, it has 4 O at 1.88 to 2.11 Å, and one Sn atom has moved 1.0 Å away from it. At a charge of +1, it has 5 O at 2.04 to 2.19 Å, and one Sn atom has moved 0.9 Å away from it. At a charge of +5, it has 4 O at 1.86 to 2.03 Å, and 2 Sn atoms have moved 0.9 to 1.0 Å away from it. At a charge of 0, with one unpaired electron and 50% of the atoms' spin on one Nb, it has 6 O at 2.12 to 2.18 Å.", "From its element at 0 K, whatever else that would form, it costs 2.46 eV less.", "At a charge of +3 the defect can capture a hole from the valence-band top, which frees 1.52 eV. The atoms then move, by 2.4 amu^½ Å in mass-weighted distance, and give 0.86 eV to phonons, so the emission peaks at 0.66 eV. Of that relaxation, 0.37 eV is the correction for the cell's size, mostly for the ions' polarisation beyond it. The motion and its forces are only those within the cell. By the forces that set off that motion, the phonons' mean energy is 60 meV, and so the Huang–Rhys factor is 14. That makes the band 0.54 eV wide at half its height in the cold, and 0.59 eV at 300 K. The two states' parabolas cross 0.13 eV up, which is the classical barrier to capture without light. Any error in HSE06's gap passes into these energies. This capture is at the level (+4/+3), 1.52 eV above the valence-band top and 0.98 eV below the conduction-band bottom. That isn't among the levels above, since the state at a charge of +4 misses being stable by 0.08 eV where it comes nearest. In that state, with one unpaired electron and 82% of the atoms' spin on two Nb, it has 4 O at 1.85 to 2.03 Å, and one Sn atom has moved 1.0 Å away from it. Stiff modes rule the phonons' mean energy, so the Huang–Rhys factor is a lower bound. The hole is taken from its band's edge, though by this method it first traps itself in this crystal, by perhaps 0.26 eV, which would lower the zero-phonon line by as much. In our tests in GaN, this method's emission peaks were 0.15 to 0.9 eV too low.", "Where Nb has a partly filled d or f shell, its levels are less sure, since r²SCAN misplaces such a shell. At a charge of +5 the correction for the cell's size is 1.1 eV. It takes the charge as a point, and hasn't been tested here at so high a charge, so what rests on that state is less sure than usual.", "These numbers aren't settled, and are only for information. With the Fermi level at the valence-band top, the formation energy came out at 7.30 eV at a charge of −1.", "O₂ is taken as no richer than at 1000 K and 1 bar, and all else is at 0 K. With the Fermi level near enough to the valence-band top its energy is below zero, so it would form until it had pushed the Fermi level back.", "The charge +2 is stable by only 0.02 eV, which is within this method's error, so it may not be stable at all. Each charge's spin was chosen in PBEsol, at a k-point that splits degenerate levels, so a higher one may be the true one. Only its likeliest places were calculated, so a lower one may have been missed. Only the nearest neighbours are listed, so longer bonds may be left out. In such a compound of Nb, HSE06's gap may be too wide as well as too narrow, and the levels' depths err with it. The edges' error also passes into the formation energies of charged states, and of those with a shallow or localised carrier.", "At some charges this defect may be lower with a carrier that traps itself beside it, since such a trap wasn't sought at every charge. So the values that this is likeliest to change aren't given, and the others are for the structures that were found."]}, "run_times": {"this_property": ["Our DFT code, r²SCAN single point, 9 runs: from 10 s (18 atoms, 36 k-points) to 2.2 min (73 atoms, 1 k-point, spin-polarised, charged cell) on 4 vCPUs (Intel Xeon), summing to 8.5 min.", "Our DFT code, HSE06 single point with band energies (18 atoms, 36 k-points, bands at 3 k-points): 58 s on 16 vCPUs (AMD EPYC).", "Our DFT code, r²SCAN single point with band energies (18 atoms, 100 k-points, bands at 4 k-points): 18 s on 4 vCPUs (AMD EPYC 9R45).", "Our DFT code, r²SCAN DFPT Γ-point phonons, permittivity and Born charges with their ground state (18 atoms, 72 k-points, 72-point k-mesh for the density and further k-points of its own for the field's response): 53 s on 16 vCPUs (Intel Xeon).", "Our DFT code, r²SCAN DFPT Γ-point phonons with their ground state (18 atoms, 270 k-points): 3.0 min on 16 vCPUs (Intel Xeon).", "pydefect, finite-size charge corrections, 21 runs: 2 to 4 s each on 4 vCPUs (Intel Xeon), summing to 48 s.", "Its runs, timed or not, include those on the perfect crystal, and any on an element, but not those behind its hull of competing phases."]}}